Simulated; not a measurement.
{"formula": "FeIn2SbO7", "space_group": "Imma", "property": "phonon spectrum", "method": {"name": "harmonic phonons by finite displacements in r²SCAN+U", "program": "Our DFT code for the forces and phonopy 4.13 for the dynamical matrices, with our own scripts for the force constants, their interpolation and the sums", "known_error": "In our tests of r²SCAN, 11 of 136 crystals with a measured structure had an imaginary mode, and in 7 crystals whose lowest mode was at 20i to 73i cm⁻¹, VASP's lay within 9 cm⁻¹ of it. Those tests had phonopy's usual interpolation, and not this one, which hasn't been tested against measurement. It's least sure for the softest sound waves, which it can make too stiff or too soft, above all in layers, chains or molecules."}, "notes": ["The force constants are from frozen waves at 5 distinct wavevectors, on a superlattice that is at least 14 Å across.", "The LO–TO splitting is from Born charges and ε∞ found by perturbation theory in our DFT code with PBEsol+U, on the crystal as relaxed in PBEsol+U, with a U of 3.5 eV on Fe, so the longitudinal modes and the highest frequency are less sure than the rest.", "The zone's boundary is listed only where a wave doubles the cell.", "A negative frequency is an imaginary one.", "Wavevectors q are in the reciprocal axes of the conventional cell.", "The values leave out spin–orbit coupling.", "The remaining notes are on the crystal's structure and ground state.", "In our tests on oxides, the gap in r²SCAN with a U missed measured ones by 0.5 eV on average, and was about as often too wide as too narrow.", "r²SCAN+U can choose the wrong magnetic order, or give one to a crystal that really has none."], "caution": "Some of these results are doubtful; see the notes after them.", "values": {"has_imaginary_modes": true, "most_imaginary_frequency_cm-1": -112, "most_imaginary_at": "q = (0, 0, 1)", "highest_frequency_cm-1": 876, "optical_frequencies_at_gamma_cm-1": [47, 54, 58, 84, 94, 101, 101, 105, 111, 137, 142, 142, 159, 161, 161, 181, 193, 194, 205, 212, 213, 228, 230, 245, 251, 251, 269, 282, 291, 295, 310, 313, 315, 337, 341, 350, 354, 357, 392, 398, 403, 429, 434, 440, 453, 479, 485, 488, 498, 505, 515, 538, 549, 604, 649, 656, 696, 700, 742, 747, 787, 844, 866], "frequencies_at_zone_boundary_cm-1": {"q = (0, 0, 1)": [-112, -24, 11, 74, 77, 81, 81, 87, 102, 121, 124, 125, 132, 145, 146, 149, 158, 165, 173, 180, 180, 186, 199, 218, 225, 241, 250, 253, 254, 259, 264, 285, 309, 313, 319, 334, 347, 363, 363, 364, 378, 384, 396, 403, 419, 434, 451, 461, 468, 471, 476, 524, 527, 535, 547, 554, 633, 634, 683, 689, 706, 751, 770, 782, 840, 876], "q = (1/2, 1/2, 0)": [-84, -84, 46, 46, 79, 79, 85, 85, 100, 100, 132, 132, 136, 136, 155, 155, 158, 158, 172, 172, 196, 196, 208, 208, 228, 228, 245, 245, 262, 262, 289, 289, 306, 306, 325, 325, 345, 345, 365, 365, 372, 372, 411, 411, 433, 433, 441, 441, 479, 479, 504, 504, 524, 524, 564, 564, 628, 628, 691, 691, 729, 729, 762, 762, 866, 866], "q = (1/2, 0, 1/2)": [-49, -48, 62, 70, 71, 73, 81, 96, 101, 105, 113, 118, 126, 128, 136, 138, 147, 160, 164, 189, 208, 212, 223, 224, 227, 229, 244, 253, 254, 260, 286, 288, 306, 310, 319, 330, 345, 347, 349, 369, 385, 403, 405, 410, 418, 423, 434, 464, 472, 485, 486, 511, 524, 540, 554, 560, 628, 645, 679, 689, 698, 733, 780, 784, 842, 871], "q = (0, 1/2, 1/2)": [45, 53, 56, 62, 65, 80, 85, 93, 94, 105, 116, 124, 125, 131, 132, 136, 146, 155, 178, 188, 188, 196, 201, 213, 227, 237, 238, 244, 258, 270, 299, 303, 308, 311, 321, 325, 342, 365, 369, 390, 390, 392, 392, 396, 406, 419, 449, 467, 480, 484, 500, 506, 510, 534, 544, 550, 639, 646, 649, 696, 733, 743, 750, 766, 866, 868]}, "dispersion_cm-1": {"(ζ, 0, 0)": {"ζ = 0": [0, 0, 0, 47, 54, 58, 84, 101, 101, 105, 111, 118, 137, 142, 148, 159, 161, 175, 181, 193, 194, 205, 212, 226, 228, 230, 251, 251, 265, 269, 282, 291, 295, 310, 313, 326, 337, 341, 350, 354, 357, 392, 403, 429, 434, 440, 453, 471, 479, 485, 488, 505, 513, 515, 549, 582, 604, 649, 656, 696, 727, 742, 747, 787, 844, 866], "ζ = 1/2*": [-69, 35, 56, 65, 69, 78, 84, 94, 103, 112, 113, 121, 121, 129, 132, 142, 159, 160, 166, 193, 200, 205, 211, 221, 238, 239, 241, 255, 263, 273, 274, 280, 292, 300, 316, 330, 338, 353, 366, 369, 371, 396, 401, 407, 433, 434, 438, 461, 471, 483, 486, 510, 518, 538, 559, 567, 620, 643, 660, 690, 734, 735, 758, 790, 842, 871], "ζ = 1": [-112, -24, 11, 74, 77, 81, 81, 87, 102, 121, 124, 125, 132, 145, 146, 149, 158, 165, 173, 180, 180, 186, 199, 218, 225, 241, 250, 253, 254, 259, 264, 285, 309, 313, 319, 334, 347, 363, 363, 364, 378, 384, 396, 403, 419, 434, 451, 461, 468, 471, 476, 524, 527, 535, 547, 554, 633, 634, 683, 689, 706, 751, 770, 782, 840, 876]}, "(0, ζ, 0)": {"ζ = 0": [0, 0, 0, 47, 53, 59, 84, 94, 101, 105, 111, 119, 137, 142, 145, 159, 161, 161, 184, 193, 194, 205, 212, 213, 230, 236, 245, 251, 251, 269, 282, 295, 310, 312, 313, 315, 337, 341, 351, 354, 392, 398, 403, 421, 429, 434, 453, 479, 485, 488, 498, 505, 515, 516, 538, 549, 604, 649, 656, 700, 723, 742, 747, 787, 858, 866], "ζ = 1/2*": [45, 57, 59, 65, 67, 75, 82, 93, 101, 107, 111, 118, 128, 131, 142, 142, 148, 162, 170, 179, 192, 193, 194, 202, 227, 239, 242, 250, 261, 263, 291, 300, 305, 321, 335, 335, 336, 351, 373, 379, 379, 388, 392, 402, 409, 429, 446, 475, 478, 480, 490, 513, 513, 527, 547, 554, 622, 632, 694, 699, 707, 743, 749, 771, 864, 871], "ζ = 1": [-112, -24, 11, 74, 77, 81, 81, 87, 102, 121, 124, 125, 132, 145, 146, 149, 158, 165, 173, 180, 180, 186, 199, 218, 225, 241, 250, 253, 254, 259, 264, 285, 309, 313, 319, 334, 347, 363, 363, 364, 378, 384, 396, 403, 419, 434, 451, 461, 468, 471, 476, 524, 527, 535, 547, 554, 633, 634, 683, 689, 706, 751, 770, 782, 840, 876]}, "(0, 0, ζ)": {"ζ = 0": [0, 0, 0, 47, 53, 58, 94, 96, 101, 101, 111, 113, 142, 142, 147, 159, 161, 161, 181, 194, 194, 205, 213, 217, 228, 230, 245, 251, 259, 282, 287, 291, 295, 310, 314, 315, 337, 350, 354, 357, 392, 398, 403, 414, 430, 434, 440, 479, 485, 487, 488, 498, 515, 522, 538, 549, 604, 649, 696, 700, 712, 742, 747, 787, 844, 866], "ζ = 1/2*": [-33, 39, 44, 60, 66, 69, 86, 98, 102, 110, 112, 123, 135, 141, 141, 145, 150, 155, 169, 179, 194, 200, 205, 227, 230, 232, 233, 253, 262, 264, 288, 290, 294, 318, 319, 330, 341, 356, 362, 368, 379, 380, 408, 418, 423, 429, 432, 470, 472, 479, 495, 514, 515, 540, 542, 544, 630, 640, 661, 703, 729, 730, 768, 782, 842, 871], "ζ = 1": [-112, -24, 11, 74, 77, 81, 81, 87, 102, 121, 124, 125, 132, 145, 146, 149, 158, 165, 173, 180, 180, 186, 199, 218, 225, 241, 250, 253, 254, 259, 264, 285, 309, 313, 319, 334, 347, 363, 363, 364, 378, 384, 396, 403, 419, 434, 451, 461, 468, 471, 476, 524, 527, 535, 547, 554, 633, 634, 683, 689, 706, 751, 770, 782, 840, 876]}}, "density_of_states": {"bin_width_cm-1": 50, "percent_of_modes": [2, 10, 12, 8, 9, 8, 8, 8, 7, 5, 5, 2, 3, 3, 3, 3, 1, 2], "percent_imaginary": 1.6}, "mean_frequency_cm-1": null, "zero_point_energy_meV_per_atom": null, "vibrational_entropy_J_per_K_mol_atoms": null, "isochoric_heat_capacity_J_per_K_mol_atoms": null}, "structure": {"cell": {"a": 7.099, "b": 7.174, "c": 10.047}, "sites": [["Fe", "4c", 0.25, 0.25, 0.25], ["In", "4a", 0, 0, 0], ["In", "4d", 0.25, 0.25, 0.75], ["Sb", "4b", 0, 0, 0.5], ["O", "4e", 0, 0.25, 0.1502], ["O", "4e", 0, 0.25, 0.576], ["O", "4e", 0, 0.25, 0.8678], ["O", "16j", 0.2051, 0.0322, 0.372]], "relaxed_in": "r²SCAN+U (U = 2.5 eV on Fe)", "starting_structure": "a calculated one from the Alexandria database"}, "ground_state": {"method": "r²SCAN+U", "program": "our DFT code", "energy_above_hull_meV_per_atom": 84, "magnetic_order": "antiferromagnetic"}, "notes_on_the_results": {"notes": ["For the interpolation, each force constant, apart from the dipoles' part, which is summed by Ewald's method, is shared among its pair's periodic images, with weights that fall as the seventh power of their distance, and the shares are then adjusted to meet Born and Huang's conditions of rotational invariance and zero stress. That leaves the modes at the superlattice's own wavevectors as they were calculated.", "There are imaginary modes at 3 of the 5 wavevectors that were calculated. The lowest calculated mode is 112i cm⁻¹ at the zone-boundary point q = (0, 0, 1). It has 91% of its kinetic energy on O. O moves furthest. So the crystal would distort at 0 K, unless zero-point motion prevents it. Heat can make such a structure stable, which harmonic phonons can't show.", "The optical frequencies at Γ are without the shift of the longitudinal modes, which takes none above the highest.", "The sums over the modes don't count as values, since they need every mode to be real. With every imaginary mode, which is 1.6% of all, taken as a real one of the same size, the sums over the zone give a mean frequency of 342 cm⁻¹, a zero-point energy of 63.5 meV per atom, and at 298 K an entropy of 22.1 and a heat capacity of 19.4 J/(K·mol of atoms). The lowest gap in the spectrum runs from 582 to 604 cm⁻¹.", "The forces are those of its calculated antiferromagnetic order at 0 K.", "The dispersion's lines are in the reciprocal axes of the conventional cell, and run from Γ up to the wave that doubles the primitive cell. A point with * is interpolated, which is least sure for the lowest branches, and can make a real mode imaginary, or an imaginary one real. At ζ = 0 the longitudinal modes have their shift for that direction."]}, "run_times": {"this_property": ["Our DFT code, r²SCAN+U single point, 94 runs (spin-polarised): from 16 s (22 atoms, 128 k-points) to 2.6 min (44 atoms, 64 k-points) on 16 vCPUs, summing to 97 min.", "Our DFT code, PBEsol+U single point, 4 runs (22 atoms, spin-polarised): from 7 s (3×3×3 k-mesh, light settings) to 15 s (48 k-points) on 4 vCPUs (AMD EPYC), summing to 46 s.", "Our DFT code, PBEsol+U single point, 2 runs (22 atoms, spin-polarised): 9 s (144 k-points) and 18 s (6×6×6 k-mesh) on 16 vCPUs.", "Our DFT code, PBEsol+U search for the lowest filling of the orbitals, 2 runs (22 atoms, 2×2×2 k-mesh, spin-polarised, light settings): 7 s each on 4 vCPUs (AMD EPYC).", "Our DFT code, PBEsol+U relaxation (22 atoms, 72 k-points, spin-polarised, 5 steps): 17 s on 16 vCPUs (AMD EPYC).", "Our DFT code, PBEsol+U single point with band energies, 3 runs (22 atoms, 144 k-points, spin-polarised): from 10 s (bands at 17 k-points) to 40 s (bands at 142 k-points) on 16 vCPUs, summing to 63 s.", "Our DFT code, PBEsol+U DFPT permittivity and Born charges with their ground state (22 atoms, 144 k-points, 6×6×6 k-mesh for the density and further k-points of its own for the field's response, spin-polarised): 7.2 min on 16 vCPUs (Intel Xeon).", "phonopy, phonon spectrum and thermal properties from given force constants (22 atoms): 19 s on 4 vCPUs (Intel Xeon).", "phonopy, phonon spectrum and thermal properties from given force constants (22 atoms): 41 s on 1 vCPU (Intel Xeon).", "phonopy, phonon density of states from given force constants (22 atoms): 14 s on 1 vCPU (Intel Xeon).", "phonopy, phonon dispersion from given force constants (22 atoms): 1 s on 1 vCPU (Intel Xeon).", "Together these used 28 vCPU-hours."]}}